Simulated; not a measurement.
{"formula": "C13H8AgF3N2O3S2", "space_group": "P-1", "property": "electric field gradients and quadrupole couplings", "method": {"name": "r²SCAN+rVV10", "program": "dft", "known_error": "In our tests on 74 crystals, 83 quadrupole couplings of various elements lay typically 10% from the measured ones, and within 25% four times in five, though small ones can be far off."}, "notes": ["The gradients are for atoms at rest. Vzz is the tensor's principal value of largest size. A coupling is the size of eQVzz/h, for the isotope's tabulated quadrupole moment Q (Stone, IAEA, INDC(NDS)-0833, 2021). A site's number counts its element's sites in the structure's order.", "Our tests had no ²H, and no ¹⁴N in a molecule. Where water or a CH₃, NH₃ or NH₄ group turns, a measured coupling is an average, and can be far smaller.", "The remaining notes are on the crystal's structure and ground state.", "r²SCAN+rVV10 puts Cu's and Ag's filled d levels too high, so such a compound's gap is typically 0.6 to 1.1 eV too narrow, and can close."], "caution": "Some of these results are doubtful; see the notes after them.", "values": {"sites": {"Ag": {"Vzz_1e21_V_per_m2": -18.8, "asymmetry": 0.23}, "C1": {"Vzz_1e21_V_per_m2": 2.5, "asymmetry": 0.32}, "C2": {"Vzz_1e21_V_per_m2": 2.78, "asymmetry": 0.41}, "C3": {"Vzz_1e21_V_per_m2": 2.85, "asymmetry": 0.07}, "C4": {"Vzz_1e21_V_per_m2": 2.83, "asymmetry": 0.04}, "C5": {"Vzz_1e21_V_per_m2": -2.33, "asymmetry": 0.29}, "C6": {"Vzz_1e21_V_per_m2": -2.5, "asymmetry": 0.12}, "C7": {"Vzz_1e21_V_per_m2": 3.21, "asymmetry": 0.86}, "C8": {"Vzz_1e21_V_per_m2": 3.24, "asymmetry": 0.11}, "C9": {"Vzz_1e21_V_per_m2": -2.02, "asymmetry": 0.5}, "C10": {"Vzz_1e21_V_per_m2": -4.01, "asymmetry": 0.02}, "C11": {"Vzz_1e21_V_per_m2": 3.0, "asymmetry": 0.73}, "C12": {"Vzz_1e21_V_per_m2": 3.64, "asymmetry": 0.15}, "C13": {"Vzz_1e21_V_per_m2": 2.08, "asymmetry": 0.75}, "O1": {"Vzz_1e21_V_per_m2": 11.6, "asymmetry": 0.29, "isotope": "17O", "quadrupole_coupling_size_MHz": 7.18, "highest_NQR_line_MHz": 2.12}, "O2": {"Vzz_1e21_V_per_m2": 11.7, "asymmetry": 0.36, "isotope": "17O", "quadrupole_coupling_size_MHz": 7.23, "highest_NQR_line_MHz": 2.12}, "O3": {"Vzz_1e21_V_per_m2": 11.8, "asymmetry": 0.3, "isotope": "17O", "quadrupole_coupling_size_MHz": 7.33, "highest_NQR_line_MHz": 2.16}, "N1": {"Vzz_1e21_V_per_m2": -5.09, "asymmetry": 0.4, "Vzz_axis": "at 56° to its shortest bond (to C)", "isotope": "14N", "quadrupole_coupling_size_MHz": 2.51, "highest_NQR_line_MHz": 2.14}, "N2": {"Vzz_1e21_V_per_m2": -6.63, "asymmetry": 0.23, "Vzz_axis": "at 60° to its shortest bond (to C)", "isotope": "14N", "quadrupole_coupling_size_MHz": 3.28, "highest_NQR_line_MHz": 2.64}, "H1": {"Vzz_1e21_V_per_m2": 2.86, "asymmetry": 0.07, "isotope": "2H", "quadrupole_coupling_size_MHz": 0.197, "highest_NQR_line_MHz": 0.151}, "H2": {"Vzz_1e21_V_per_m2": 2.84, "asymmetry": 0.05, "isotope": "2H", "quadrupole_coupling_size_MHz": 0.196, "highest_NQR_line_MHz": 0.15}, "H3": {"Vzz_1e21_V_per_m2": 2.79, "asymmetry": 0.07, "isotope": "2H", "quadrupole_coupling_size_MHz": 0.193, "highest_NQR_line_MHz": 0.148}, "H4": {"Vzz_1e21_V_per_m2": 2.88, "asymmetry": 0.06, "isotope": "2H", "quadrupole_coupling_size_MHz": 0.199, "highest_NQR_line_MHz": 0.153}, "H5": {"Vzz_1e21_V_per_m2": 2.89, "asymmetry": 0.05, "isotope": "2H", "quadrupole_coupling_size_MHz": 0.2, "highest_NQR_line_MHz": 0.153}, "H6": {"Vzz_1e21_V_per_m2": 2.76, "asymmetry": 0.06, "isotope": "2H", "quadrupole_coupling_size_MHz": 0.191, "highest_NQR_line_MHz": 0.146}, "H7": {"Vzz_1e21_V_per_m2": 2.74, "asymmetry": 0.07, "isotope": "2H", "quadrupole_coupling_size_MHz": 0.19, "highest_NQR_line_MHz": 0.146}, "H8": {"Vzz_1e21_V_per_m2": 2.81, "asymmetry": 0.06, "isotope": "2H", "quadrupole_coupling_size_MHz": 0.194, "highest_NQR_line_MHz": 0.149}, "S1": {"Vzz_1e21_V_per_m2": 2.71, "asymmetry": 0.21, "isotope": "33S", "quadrupole_coupling_size_MHz": 4.54, "highest_NQR_line_MHz": 2.29}, "S2": {"Vzz_1e21_V_per_m2": 16.7, "asymmetry": 0.66, "isotope": "33S", "quadrupole_coupling_size_MHz": 28.1, "highest_NQR_line_MHz": 15.0}, "F1": {"Vzz_1e21_V_per_m2": 27.4, "asymmetry": 0.01}, "F2": {"Vzz_1e21_V_per_m2": 27.2, "asymmetry": 0.01}, "F3": {"Vzz_1e21_V_per_m2": 27.1, "asymmetry": 0.01}}}, "structure": {"cell": {"a": 7.96, "b": 9.724, "c": 10.218, "alpha": 110.65, "beta": 100.42, "gamma": 97.08}, "sites": [["Ag", "2i", 0.2142, 0.3489, 0.3733], ["C", "2i", 0.0125, 0.9818, 0.1951], ["C", "2i", 0.0036, 0.7646, 0.3216], ["C", "2i", 0.1, 0.1565, 0.8742], ["C", "2i", 0.1054, 0.2633, 0.811], ["C", "2i", 0.1227, 0.0123, 0.3291], ["C", "2i", 0.1188, 0.9028, 0.3901], ["C", "2i", 0.2488, 0.5283, 0.1767], ["C", "2i", 0.3257, 0.6336, 0.1313], ["C", "2i", 0.3305, 0.1374, 0.5305], ["C", "2i", 0.3881, 0.7998, 0.833], ["C", "2i", 0.4377, 0.6383, 0.4013], ["C", "2i", 0.4667, 0.7437, 0.2255], ["C", "2i", 0.474, 0.2534, 0.6361], ["O", "2i", 0.1065, 0.6209, 0.8111], ["O", "2i", 0.113, 0.7081, 0.6149], ["O", "2i", 0.2898, 0.5266, 0.6436], ["N", "2i", 0.2407, 0.1446, 0.4125], ["N", "2i", 0.3042, 0.5306, 0.3096], ["H", "2i", 0.0147, 0.0667, 0.149], ["H", "2i", -0.0004, 0.682, 0.37], ["H", "2i", 0.1371, 0.4414, 0.1077], ["H", "2i", 0.187, 0.1818, 0.9781], ["H", "2i", 0.1964, 0.3701, 0.8654], ["H", "2i", 0.2735, 0.6295, 0.0243], ["H", "2i", 0.4743, 0.639, 0.5091], ["H", "2i", 0.4694, 0.1739, 0.8081], ["S", "2i", 0.2033, 0.6463, 0.7115], ["S", "2i", 0.2726, 0.9706, 0.5525], ["F", "2i", 0.3308, 0.9179, 0.9122], ["F", "2i", 0.4863, 0.7522, 0.9232], ["F", "2i", 0.4915, 0.8459, 0.7605]], "relaxed_in": "r²SCAN+rVV10", "starting_structure": "a measured one from the Crystallography Open Database"}, "ground_state": {"method": "r²SCAN+rVV10", "program": "dft", "energy_above_hull_meV_per_atom": 294, "magnetic_order": "none"}, "notes_on_the_results": {"notes": ["By Löwdin's projections, N1's p orbital along the axis of Vzz holds 1.52 electrons, and the two across it 1.22 each on average; N2's p orbital along the axis of Vzz holds 1.56 electrons, and the two across it 1.19 each on average. These counts move charge from anions to cations, so they compare only between sites with like neighbours, and to about 0.03 electron. In our tests such counts followed large changes of a gradient, but not always those of about 10%.", "Where the asymmetry is near 1, Vzz's sign and axis say little.", "The remaining notes are on the crystal's structure and ground state.", "Its volume ends 6% smaller than in the measured structure from which it began. The calculation leaves out thermal and zero-point expansion."]}, "run_times": {"this_property": ["r²SCAN+rVV10 single point with electric field gradients (64 atoms, 80 k-points): 48 s on 16 vCPUs (Intel Xeon).", "r²SCAN+rVV10 single point (64 atoms, 80 k-points): 67 s on 16 vCPUs (AMD EPYC).", "Together these used 31 vCPU-minutes."]}}